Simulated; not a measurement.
{"formula": "SrTa2O6", "space_group": "P-31m", "property": "Seebeck coefficient against doping and temperature", "of": {"carriers": "electrons"}, "method": {"name": "Boltzmann equation at a constant relaxation time, on HSE06's bands with spin–orbit coupling, as our own script fitted them to its levels and r²SCAN's", "program": "The DFT code and BoltzTraP2 26.3.1", "known_error": "In our only tests with gaps over 1 eV in r²SCAN, on three oxides and TiCoSb, whose gaps reach 2.2 eV, it fell short of all 14 measured coefficients, typically by a third."}, "notes": ["BoltzTraP2 interpolated the bands from 86 k-points that symmetry leaves distinct, and misses further points near the edges by about 2 meV.", "Each mass is that of one parabolic band with as many electrons and the same conductivity or Seebeck coefficient.", "The values without an axis are for grains of all orientations side by side.", "While one sign of carrier conducts, the coefficient depends on how the relaxation time changes with energy, and not on its length. The second set of values has scattering in proportion to the density of states, which in doped crystals missed measurements by more, nearly always falling short, and sometimes had the wrong sign.", "Doping only moves the Fermi level in the static crystal's bands, which is crude at 10²¹ per cm³. Phonon drag and polarons are left out, and whether the crystal can be so doped or so heated isn't calculated.", "The remaining notes are on the crystal's structure and ground state.", "In a wide-gap oxide of Ti, V, Nb, Ta, Mo or W, the gap in r²SCAN is typically 0 to 15% below the measured edge of absorption, by our tests."], "caution": "Some of these results are doubtful; see the notes after them.", "values": {"net_doping_per_cm3": [1e+18, 1e+19, 1e+20, 1e+21], "seebeck_coefficient_microvolt_per_K": {"300 K": [-664, -466, -274, -121], "600 K": [-790, -592, -395, -209], "900 K": [-852, -653, -456, -262]}, "seebeck_coefficient_with_scattering_by_density_of_states_microvolt_per_K": {"300 K": [-586, -388, -194, -24], "600 K": [-702, -504, -307, -120], "900 K": [-779, -580, -383, -192]}, "seebeck_coefficient_by_axis_microvolt_per_K": {"a": {"300 K": [-665, -467, -275, -124], "600 K": [-795, -597, -400, -215], "900 K": [-859, -661, -463, -270]}, "c": {"300 K": [-661, -463, -270, -112], "600 K": [-772, -574, -377, -188], "900 K": [-821, -623, -425, -229]}}, "conductivity_over_relaxation_time_1e18_per_ohm_m_s": {"300 K": [0.013, 0.13, 1.2, 8.8], "600 K": [0.0062, 0.062, 0.61, 5.2], "900 K": [0.0039, 0.039, 0.39, 3.6]}, "conductivity_over_relaxation_time_by_axis_1e18_per_ohm_m_s": {"a": {"300 K": [0.015, 0.15, 1.4, 10], "600 K": [0.0072, 0.072, 0.71, 6.1], "900 K": [0.0047, 0.047, 0.47, 4.4]}, "c": {"300 K": [0.0094, 0.094, 0.9, 6.3], "600 K": [0.0042, 0.042, 0.41, 3.4], "900 K": [0.0024, 0.024, 0.24, 2.1]}}, "fermi_level_above_the_conduction_band_bottom_eV": {"300 K": [-0.14, -0.08, -0.01, 0.06], "600 K": [-0.36, -0.24, -0.12, 0.01], "900 K": [-0.61, -0.43, -0.25, -0.07]}, "conductivity_mass_in_electron_masses": {"300 K": [2.2, 2.2, 2.3, 3.2], "600 K": [4.5, 4.6, 4.6, 5.4], "900 K": [7.1, 7.1, 7.2, 7.8]}, "seebeck_mass_in_electron_masses": {"300 K": [3.7, 3.8, 3.8, 4.6], "600 K": [5.0, 5.0, 5.0, 5.2], "900 K": [5.3, 5.3, 5.3, 5.4]}, "highest_power_factor_over_relaxation_time_1e10_W_per_m_K2_s": {"300 K": 13, "600 K": 23, "900 K": 25}, "doping_at_that_power_factor_per_cm3": {"300 K": 6e+20, "600 K": 1e+21, "900 K": 1e+21}, "seebeck_coefficient_at_that_power_factor_microvolt_per_K": {"300 K": -146, "600 K": -209, "900 K": -262}, "gap_of_these_bands_eV": 6.01}, "structure": {"cell": {"a": 5.314, "c": 5.305}, "sites": [["Sr", "1a", 0, 0, 0], ["Ta", "2d", "1/3", "2/3", 0.5], ["O", "6k", 0.3817, 0, 0.2934]], "relaxed_in": "r²SCAN", "starting_structure": "a calculated one from the Alexandria database"}, "ground_state": {"method": "r²SCAN", "program": "dft", "energy_above_hull_meV_per_atom": 36, "magnetic_order": "none"}, "notes_on_the_results": {"notes": ["The bands are r²SCAN's, corrected by a fit to HSE06's own levels at 44 k-points. Near the edges the fit misses a point that is left out of it by about 3 meV, on average.", "The bands have a gap of 6.01 eV, against a gap of 4.90 eV in r²SCAN with spin–orbit coupling.", "Within 0.3 eV of their bottom, the conduction bands have minima at M (3 valleys), at a point near k = (0.33, 0.33, 0.36) (2 valleys, 0.09 eV higher), at a point near k = (0.33, 0.33, 0.46) (2 valleys, 0.15 eV higher) and at Γ (one valley, 0.18 eV higher). Here k is in the reciprocal axes of the conventional cell. Valleys with a barrier of under 15 meV between them count as one.", "The highest power factor is sought among the dopings of 10¹⁷ to 10²¹ per cm³ that give the coefficient the carriers' own sign, and leave the Fermi level within 0.5 eV of the gap. At 600 and 900 K it is still rising at one of those limits.", "The remaining notes are on the crystal's structure and ground state.", "The crystal lies 36 meV per atom above another structure of this formula, a measured one (COD 1534928) in space group Pnma."]}, "run_times": {"this_property": ["r²SCAN+SOC single point with band energies, 2 runs (9 atoms, 81 k-points): 9 s (bands at 44 k-points) and 11 s (bands at 70 k-points) on 16 vCPUs (AMD EPYC).", "r²SCAN+SOC single point with band energies (9 atoms, 81 k-points, bands at 13 k-points): 17 s on 4 vCPUs (Intel Xeon).", "Gaussian-process model of a hybrid's correction to the bands, 3 runs: 2 s each on 4 vCPUs (AMD EPYC), summing to 6 s.", "HSE06+SOC single point with band energies, 2 runs (9 atoms, 4×4×4 k-mesh, light settings): 61 s (bands at 18 k-points) and 1.8 min (bands at 13 k-points) on 16 vCPUs.", "BoltzTraP2, band interpolation and Boltzmann transport (9 atoms, 12 bands, 86 irreducible k-points): 8 s on 4 vCPUs (AMD EPYC).", "BoltzTraP2, band interpolation and search for valleys (9 atoms, 12 bands, 86 irreducible k-points): 3 s on 4 vCPUs (AMD EPYC).", "Together these used 52 vCPU-minutes."]}}